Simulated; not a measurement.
{"formula": "CaNi2Si", "space_group": "P6_3/mmc", "property": "pair of antisites", "of": {"defect": "Ni and Si on each other's sites", "charge": 0}, "method": {"name": "r²SCAN supercell, relaxed in a fixed cell", "program": "dft", "known_error": "It wasn't checked against measurement; in our tests larger cells changed it by up to 0.52 eV, and may change it by more where the two atoms aren't neighbours or leave their sites."}, "notes": ["Two nearby atoms of unlike elements, from among Ca, Ni and Si, were exchanged in a supercell of 56 atoms that repeats every 10.5 Å, and all atoms were relaxed in the fixed cell."], "structure": {"cell": {"a": 3.958, "c": 9.859}, "sites": [["Ca", "2c", "1/3", "2/3", 0.25], ["Ni", "4f", "1/3", "2/3", 0.5385], ["Si", "2a", 0, 0, 0]], "relaxed_in": "r²SCAN", "starting_structure": "a measured one from the Crystallography Open Database"}, "values": {"energy_to_exchange_two_nearby_atoms_eV": 1.53}, "ground_state": {"method": "r²SCAN", "program": "dft", "energy_above_hull_meV_per_atom": 0, "magnetic_order": "none"}, "notes_on_the_results": {"notes": ["The cheapest pair that stays exchanged is Ni–Si (2.32 Å), whose exchange takes 1.53 eV.", "The mean distance to the atoms that were nearest to each site goes from 2.36 to 2.38 Å with Si on Ni's site (4 Ni and 2 Si, which end at 2.25 to 2.51 Å) and from 2.32 to 2.32 Å with Ni on Si's site (1 Si and 5 Ni).", "A learned potential (PET-OMat) gave DFT its first guesses, and found no other low minimum by pushing the atoms around this pair, leaving aside any in which it goes back. Also relaxed: Ca–Si (3.36 Å), 1.35 eV higher; Ca–Si (5.19 Å) from a pushed guess, 4.00 eV higher; Ca–Si (5.19 Å) from its first guess, 4.06 eV higher. Part of that comparison is only on the relaxation's coarser k-points. Ca–Ni (3.09 Å) doesn't count, since on relaxing one of the two atoms goes back to its own site. Ca–Si (5.19 Å), which is much dearer, fails a check, so its own energy is unsure. One Ca lies 5.4 Å away, about as far as the supercell reaches, yet its bond to one Si, which is 4.9 Å from the defect, goes from 3.36 to 3.67 Å. So the distortion may be that of the defect and its copies together, and a lone one's may differ. A further pair was relaxed only with that potential, which puts Ca–Ni (2.84 Å) higher, though it can misrank them."]}, "run_times": {"this_property": ["The learned potential PET-OMat, relaxations of a supercell with an antisite pair, 2 runs (56 atoms): 40 s (1 defect position) and 48 s (4 defect positions) on 16 vCPUs.", "r²SCAN relaxation in a fixed cell, 7 runs (56 atoms, 3×3×3 k-mesh): from 75 s (4 steps) to 6.3 min (26 steps) on 16 vCPUs, summing to 18 min.", "r²SCAN single point, 14 runs: from 82 s (8 atoms, 1,260 k-points) to 4.9 min (56 atoms, 180 k-points) on 16 vCPUs (AMD EPYC), summing to 39 min.", "r²SCAN single point (8 atoms, 189 k-points): 22 s on 4 vCPUs (AMD EPYC).", "Together these used 16 vCPU-hours.", "Its runs, timed or not, include those on the perfect crystal."]}}